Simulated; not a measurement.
{"formula": "Zn4TeSe3", "space_group": "R3m", "property": "point defect", "of": {"defect": "Se on Te's site"}, "method": {"name": "DD-RSH-CAM supercell at one k-point, with the atoms held where r²SCAN+rVV10 left them after a search in PBEsol, and corrected for its size", "program": "VASP 6.6.1, with our DFT code for the band gap and the permittivities, and pydefect 0.10.1 for the correction", "known_error": "This sort of defect wasn't checked systematically, but donors' levels deeper than 0.1 eV were 0.4 eV from measured ones on average, and anion vacancies' 0.2 eV."}, "notes": ["Charges from +2 to −2 were calculated, in a supercell of 56 atoms whose images lie 10.8 Å apart. There, at one mean-value k-point, away from Γ, VASP relaxed 13 defect structures with PBEsol, and then, with r²SCAN+rVV10, the best at each charge that the defect held. A relaxation stops, often at its first step in the second functional, once it is predicted to gain under 4 meV more in the first or 8 meV in the second, and that gain is counted. One that runs out of steps may have up to 50 meV left. The size correction (after Kumagai and Oba) uses a static permittivity of 9.6 to 9.8 by axis.", "An electron that might trap itself beside it wasn't sought. Only the nearest neighbours are listed, so longer bonds may be left out.", "The remaining notes are on the crystal's structure and ground state.", "Without spin–orbit coupling, a narrow gap in r²SCAN+rVV10 of a compound of Sb, Te, Hg or Tl can be too wide as well as too narrow.", "With spin–orbit coupling a gap in r²SCAN+rVV10 is usually too narrow, so it needn't be nearer the real one than the gap without."], "structure": {"cell": {"a": 4.07, "c": 39.843}, "sites": [["Zn", "3a", 0, 0, 0], ["Zn", "3a", 0, 0, 0.2418], ["Zn", "3a", 0, 0, 0.4943], ["Zn", "3a", 0, 0, 0.7469], ["Te", "3a", 0, 0, 0.3077], ["Se", "3a", 0, 0, 0.061], ["Se", "3a", 0, 0, 0.5557], ["Se", "3a", 0, 0, 0.8083]], "relaxed_in": "r²SCAN+rVV10", "starting_structure": "a calculated one from the Alexandria database"}, "values": {"host_band_gap_eV": 2.0, "stable_charges": [0], "transition_levels": []}, "ground_state": {"method": "r²SCAN+rVV10", "program": "our DFT code", "energy_above_hull_meV_per_atom": 23, "magnetic_order": "none"}, "notes_on_the_results": {"notes": ["VASP then ran DD-RSH-CAM on two of the defect's structures and on the perfect cell, with the atoms held. Those are the states that were stable in r²SCAN or might become so, and the hybrid hasn't tested any other charge. The valence-band top is the perfect cell's highest level, moved by r²SCAN's step from its k-point to the true top, and the gap of 2.0 eV is DD-RSH-CAM's by our DFT code. These values leave out spin–orbit coupling, which narrows the ground state's gap by 0.27 eV. DD-RSH-CAM's share of exact exchange falls from 100% at short range to 15% at long range, which is the inverse of the crystal's electronic permittivity, and is half way between at 0.4 Å.", "The defect is neutral at every Fermi level, with no level found in the gap. No positive state was found to be stable in the gap (though the crossing (+1/0) lies only 0.17 eV inside the valence band). No negative state was found to be stable in the gap.", "Counting from the valence-band top, the study from r²SCAN+rVV10's energies, in HSE06's gap of 1.5 eV, has no level in the gap.", "At a charge of 0, it has 4 Zn at 2.42 to 2.50 Å, where Te had 4 Zn at 2.56 to 2.63 Å."]}, "run_times": {"this_property": ["Our DFT code, r²SCAN DFPT permittivity and Born charges with their ground state (8 atoms, 128 k-points, 432-point k-mesh for the density and further k-points of its own for the field's response): 2.4 min on 4 vCPUs (AMD EPYC).", "Our DFT code, RPA@r²SCAN dielectric matrix at one q-point with its ground state (8 atoms, 4 k-points, 795 empty bands, 150 eV screening cutoff): 13 s on 16 vCPUs (AMD EPYC).", "Our DFT code, DD-RSH-CAM single point (8 atoms, 100 k-points): 63 s on 16 vCPUs (AMD EPYC).", "Our DFT code, r²SCAN single point, 2 runs (8 atoms): 8 s (64 k-points) and 9 s (256 k-points) on 4 vCPUs.", "Our DFT code, r²SCAN single point with band energies, 3 runs (8 atoms): from 7 s (64 k-points, bands at 3 k-points) to 22 s (64 k-points, bands at 48 k-points) on 4 vCPUs, summing to 36 s.", "Our DFT code, HSE06 single point (8 atoms, 100 k-points): 50 s on 16 vCPUs (AMD EPYC).", "Our DFT code, r²SCAN DFPT Γ-point phonons, permittivity and Born charges with their ground state (8 atoms, 128 k-points, 432-point k-mesh for the density and further k-points of its own for the field's response): 63 s on 16 vCPUs (AMD EPYC).", "pydefect, finite-size charge corrections, 15 runs: 2 to 3 s each on 4 vCPUs (AMD EPYC), summing to 40 s.", "Its runs, timed or not, include those on the perfect crystal, and the semilocal search for the defect's structures."]}}